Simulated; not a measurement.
{"formula": "Mg5CrS6", "space_group": "C2/m", "property": "band gap and magnetic moments under pressure", "method": {"name": "r²SCAN, from cells of slightly less and more volume with the shape and atoms relaxed, at 0 K", "program": "dft", "known_error": "In our tests of r²SCAN on nine mostly stiff crystals without moments, the gap's dE/d ln V was on average 1.0 eV from the measured one and its dE/dP 7 meV per GPa, though a soft crystal's error per GPa can be many times that, and those tests say nothing of a magnet's slopes."}, "notes": ["The remaining notes are on the crystal's structure and ground state.", "r²SCAN can choose the wrong magnetic order, or give one to a crystal that really has none.", "r²SCAN puts the magnetic metals Cr, Fe and Co too low in energy beside many of their compounds, so this crystal's energy above the hull may be too high."], "caution": "Some of these results are doubtful; see the notes after them.", "values": {"gap_slope_with_pressure_meV_per_GPa": -12.3, "gap_slope_with_log_volume_eV": 0.99, "least_direct_gap_slope_with_log_volume_eV": 0.94, "log_moment_slope_with_log_volume": 0.09, "hydrostatic_bulk_modulus_GPa": 80.6}, "structure": {"cell": {"a": 6.326, "b": 11.064, "c": 6.323, "beta": 108.52}, "sites": [["Mg", "2a", 0, 0, 0], ["Mg", "4g", 0, 0.333, 0], ["Mg", "4h", 0, 0.1685, 0.5], ["Cr", "2d", 0, 0.5, 0.5], ["S", "4i", 0.2589, 0, 0.7412], ["S", "8j", 0.2544, 0.3337, 0.7524]], "relaxed_in": "r²SCAN", "starting_structure": "a calculated one from the Alexandria database"}, "ground_state": {"method": "r²SCAN", "program": "dft", "energy_above_hull_meV_per_atom": 34, "band_gap_eV": 0.47, "magnetic_order": "antiferromagnetic"}, "notes_on_the_results": {"notes": ["With 2% less and more volume (steps of 0.02 in ln V), and the shape and atoms relaxed, in the same magnetic order, the pressure changes by +1.68 and −1.54 GPa, which is a bulk modulus of 80.6 GPa. Each 1% of volume changes a by 0.32%, b by 0.35% and c by 0.32%, and the angles too.", "The r²SCAN gap changes by −19 meV when squeezed and by +21 meV when stretched, so dE/d ln V is 0.99 eV and dE/dP is −12.3 meV per GPa.", "The least direct gap changes by −18 meV when squeezed and by +20 meV when stretched, so its dE/d ln V is 0.94 eV and its dE/dP is −11.7 meV per GPa.", "The integral of the spin density's size, which is 0.35 μB per atom, changes by −0.18% when squeezed and by +0.19% when stretched, so d ln m/d ln V is 0.09.", "Its elastic constants didn't settle whether the structure is mechanically stable, and these results are for it with its symmetry kept.", "A slope of under 1 eV in the volume is within the method's error, so even its sign is unsure.", "The remaining notes are on the crystal's structure and ground state.", "Without a U, the gap in r²SCAN of a compound with moments on an open d shell can be several times too narrow."]}, "run_times": {"this_property": ["r²SCAN relaxation in a fixed cell, 7 runs (24 atoms, 90 k-points, spin-polarised): from 17 s (3 steps) to 36 s (4 steps) on 16 vCPUs (AMD EPYC), summing to 3.2 min.", "r²SCAN single point with band energies, 3 runs (24 atoms, 90 k-points, spin-polarised): from 13 s to 20 s (both of those: bands at 32 k-points) on 16 vCPUs (AMD EPYC), summing to 47 s.", "Together these used 64 vCPU-minutes."]}}